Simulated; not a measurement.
{"formula": "Cr3Nb6O11", "space_group": "P-3m1", "property": "band gap", "method": {"name": "HSE06, without phonons or spin–orbit coupling", "program": "dft", "known_error": "In our tests HSE06 left no gap in two magnets that are measured to have one of about 1 eV or more."}, "notes": ["The calculation keeps the crystal's symmetry, so it could miss a gap that needs orbitals or charges to order, or atoms to pair.", "The remaining notes are on the crystal's structure and ground state.", "r²SCAN+U can choose the wrong magnetic order, or give one to a crystal that really has none."], "caution": "Some of these results are doubtful; see the notes after them.", "values": {"band_gap_eV": 0.0, "sizes_of_the_largest_moments_within_atomic_spheres_μB": {"Cr": 3.01}}, "structure": {"cell": {"a": 6.118, "c": 7.433}, "sites": [["Cr", "1a", 0, 0, 0], ["Cr", "2d", "1/3", "2/3", 0.0659], ["Nb", "6i", 0.1536, 0.8464, 0.6497], ["O", "2d", "1/3", "2/3", 0.8037], ["O", "3f", 0.5, 0, 0.5], ["O", "6i", 0.1486, 0.8514, 0.1654]], "relaxed_in": "r²SCAN+U (U = 1 eV on Cr)", "starting_structure": "a guess, made by putting other elements into another crystal's structure, and relaxing or resizing it with learned potentials"}, "ground_state": {"method": "r²SCAN+U", "program": "dft", "energy_above_hull_meV_per_atom": 90, "band_gap_eV": 0.0, "magnetic_order": "ferrimagnetic", "kind_of_order_is_decided_in_this_method": false}, "notes_on_the_results": {"notes": ["The valence and conduction bands overlap, by at least 0.64 eV.", "It isn't counted as a half-metal in HSE06: the majority spin has a gap of 1.21 eV, but the Fermi level lies at or beyond its upper edge.", "HSE06's run for the gap ends with other moments than the ground state's: the net moment per formula unit goes from 4.53 to 4.08 μB.", "The remaining notes are on the crystal's structure and ground state.", "The lowest calculated mixture of competing phases rests on the fitted energy of Cr, with which that metal's compounds are usually off by 0.1 eV for each of its atoms, and seldom by over 0.3. Alloys and other metal-rich compounds of Cr are left out in r²SCAN+U, and one of them might lower the mixture.", "The magnetic order is undecided, since the lowest states are too close to rank with confidence.", "The crystal comes out as a metal with its U, which suits insulators: a U favours moments, and an order of charges or orbitals that would open a gap can be missed."]}, "run_times": {"this_property": ["HSE06 single point with band energies (20 atoms, 100 k-points, bands at 7 k-points, spin-polarised): 2.2 min on 16 vCPUs (AMD EPYC).", "HSE06 single point with band energies (20 atoms, 100 k-points, bands at 7 k-points, spin-polarised): 1.9 min on 32 vCPUs (AMD EPYC).", "PBEsol+U single point, 2 runs (20 atoms, 18 k-points, spin-polarised): 10 to 11 s each on 4 vCPUs (AMD EPYC).", "PBEsol+U search for the lowest filling of the orbitals (20 atoms, 18 k-points, spin-polarised, light settings): 3.1 min on 4 vCPUs (AMD EPYC).", "Together these used 1.9 vCPU-hours."]}}